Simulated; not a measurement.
{"formula": "Mn4O7F", "space_group": "P2_1", "property": "relaxed structure and formation energy", "method": {"name": "r²SCAN+U (U = 1.7 eV on Mn)", "program": "dft", "known_error": "On oxides and halides with a U in our tests, it missed measured formation enthalpies by 0.03 eV per atom and volumes by 1% on average. Its competing phases and elements may have used any of our builds. Put on one zero, their energies agreed within 0.13 meV per atom in nine of ten, but about one magnetic run in fifty ended in another state."}, "notes": ["A learned potential took the relaxation's first steps, and DFT finished it. No distortion of lower symmetry was looked for, except any that an order of spins or orbitals brings, so the crystal may be unstable against one.", "The hull is built from a list of measured and predicted phases of these elements, in the same method. Most of those were relaxed by a learned potential and then loosely by DFT, which in a few left the potential's cell as it was.", "The energies of the metals with a U, and of O₂, F₂ and Cl₂, each have a shift that is fitted to measured formation enthalpies.", "In our tests on fluorides of Cr and Co, the method favoured the metal's higher valence by about 0.2 eV per metal atom, which bears on the energy above the hull.", "A label such as Mn1 counts that element's sites, in the structure's order.", "The formation energy is relative to Mn's fitted energy, O₂'s fitted energy and F₂'s fitted energy.", "r²SCAN+U can choose the wrong magnetic order, or give one to a crystal that really has none."], "caution": "Some of these results are doubtful; see the notes after them.", "structure": {"cell": {"a": 5.387, "b": 4.867, "c": 8.792, "beta": 91.43}, "sites": [["Mn", "2a", 0.0857, 0, 0.3793], ["Mn", "2a", 0.1061, 0.0115, 0.874], ["Mn", "2a", 0.3796, 0.5043, 0.8859], ["Mn", "2a", 0.4016, 0.5225, 0.3753], ["O", "2a", 0.1358, 0.6818, 0.2556], ["O", "2a", 0.1374, 0.336, 0.996], ["O", "2a", 0.1369, 0.6811, 0.7632], ["O", "2a", 0.1421, 0.3374, 0.4832], ["O", "2a", 0.3555, 0.1861, 0.764], ["O", "2a", 0.3626, 0.8375, 0.9937], ["O", "2a", 0.3623, 0.8464, 0.4903], ["F", "2a", 0.378, 0.1761, 0.2498]], "relaxed_in": "r²SCAN+U (U = 1.7 eV on Mn)", "before_relaxation": {"source": "a calculated one from the Materials Project", "space_group": "P2_1", "cell": {"a": 5.495, "b": 4.968, "c": 8.952, "beta": 91.34}, "sites": [["Mn", "2a", 0.0849, 0, 0.3792], ["Mn", "2a", 0.1062, 0.01, 0.8741], ["Mn", "2a", 0.3825, 0.5034, 0.885], ["Mn", "2a", 0.4017, 0.5234, 0.3757], ["O", "2a", 0.1353, 0.6835, 0.2571], ["O", "2a", 0.1378, 0.3337, 0.9953], ["O", "2a", 0.1397, 0.6799, 0.7615], ["O", "2a", 0.1418, 0.336, 0.485], ["O", "2a", 0.3569, 0.1855, 0.7632], ["O", "2a", 0.3607, 0.8351, 0.994], ["O", "2a", 0.3608, 0.8484, 0.4906], ["F", "2a", 0.3732, 0.1767, 0.2513]]}}, "values": {"formation_energy_eV_per_atom": -1.924, "energy_above_hull_meV_per_atom": 51, "band_gap_eV": 0.0, "states_at_fermi_level_per_eV_per_atom": 0.08, "unenhanced_sommerfeld_coefficient_mJ_per_K2_per_mol_of_atoms": 0.18, "density_g_per_cm3": 5.06, "volume_Å3_per_atom": 9.6, "magnetic_order": "ferromagnetic", "kind_of_order_is_decided_in_this_method": false, "net_moment_μB_per_formula_unit": 13.0, "dimensions_of_bonding": 3, "is_polar": true, "nearest_neighbours_Å": {"Mn–O": 1.84, "Mn–F": 1.98}, "neighbours": {"Mn1 and Mn4": "5 O at 1.89 to 1.98 Å and 1 F at 2.02 to 2.14 Å [MnO₅F octahedron, uneven bonds, angles 78 to 102°]", "Mn2": "6 O at 1.88 to 1.96 Å [MnO₆ octahedron, angles 81 to 97°]", "Mn3": "5 O at 1.84 to 1.91 Å and 1 F at 1.98 Å [MnO₅F octahedron, angles 82 to 98°]", "O1, O2, O3, O4, O5, O6 and O7": "3 Mn at 1.84 to 1.98 Å", "F": "3 Mn (1 at 1.98, 1 at 2.02 and 1 at 2.14 Å)"}, "shortest_distances_of_other_pairs_Å": {"Mn–Mn": 2.82}, "lowest_mixture_of_other_formulas": [{"formula": "MnO2", "space_group": "P4_2/mnm", "share_of_atoms": 0.875, "formation_energy_eV_per_atom": -1.836, "structure_is_from": "the Materials Project"}, {"formula": "MnF2", "space_group": "P4_2/mnm", "share_of_atoms": 0.125, "formation_energy_eV_per_atom": -2.953, "structure_is_from": "the Materials Project"}], "energy_above_that_mixture_meV_per_atom": 51}, "notes_on_the_results": {"notes": ["The states at the Fermi level are averaged over about 0.1 eV. Its bands overlap so little that this average may be what gives it most of them, so they and the Sommerfeld coefficient are only rough.", "Through their 5 O and 1 F, Mn1, Mn3 and Mn4 each share edges with 2 Mn, and corners with 8 Mn (Mn–O/F–Mn 124 to 132°). Through its 6 O, Mn2 shares edges with 2 Mn, and corners with 8 Mn (Mn–O–Mn 126 to 132°).", "Another structure of this formula, one from the Materials Project in space group P1, lies 3 meV per atom above the crystal, which counts as a tie, and has nearly the same volume.", "The magnetic order is undecided, since the lowest states are too close to rank with confidence.", "Occupations of the d shells' natural orbitals, out of 1 for each spin, with U = 1.7 eV on Mn: Mn1, majority 0.99, 0.98 × 2, 0.74, 0.54 and minority 0.26, 0.19, 0.10, 0.09, 0.08; Mn2, majority 0.99 × 2, 0.98, 0.53, 0.52 and minority 0.30, 0.29, 0.13, 0.11, 0.10; Mn3, majority 0.99 × 3, 0.52, 0.51 and minority 0.31, 0.28, 0.13, 0.12, 0.10; Mn4, majority 0.99 × 3, 0.68, 0.59 and minority 0.25, 0.21, 0.10, 0.08, 0.07.", "The electrons with a U may settle in several states, and this is the lowest that a search found in this cell.", "It has no gap, as the valence and conduction bands overlap, by at least 0.05 eV.", "The crystal comes out as a metal with its U, which suits insulators: a U favours moments, and an order of charges or orbitals that would open a gap can be missed."]}, "run_times": {"relaxation_and_ground_state": ["The learned potential PET-OMat, first guess at the structure, which DFT may not use (24 atoms): 10 s on 4 vCPUs (AMD EPYC).", "r²SCAN+U single point, 69 runs (spin-polarised): from 10 s (24 atoms, 48 k-points) to 3.5 min (48 atoms, 96 k-points) on 16 vCPUs, summing to 61 min.", "r²SCAN+U single point, 6 runs (24 atoms, 24 k-points, spin-polarised, light settings): 26 to 71 s each on 4 vCPUs (Intel Xeon), summing to 4.8 min.", "r²SCAN+U search for the lowest filling of the orbitals, 2 runs (24 atoms, 12 k-points, spin-polarised, light settings): 60 to 63 s each on 4 vCPUs (Intel Xeon).", "r²SCAN+U relaxation, 8 runs (spin-polarised): from 71 s (24 atoms, 150 k-points, 7 steps) to 4.1 min (48 atoms, 98 k-points, 8 steps) on 16 vCPUs (Intel Xeon), summing to 22 min.", "r²SCAN+U single point with band energies, 4 runs (24 atoms, 360 k-points, spin-polarised): from 1.7 min (bands at 29 k-points) to 3.3 min (bands at 274 k-points) on 16 vCPUs (Intel Xeon), summing to 9.3 min.", "Together these used 25 vCPU-hours."]}}